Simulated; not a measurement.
{"formula": "K2Ca2WO6", "space_group": "C2/m", "property": "Bader charges", "method": {"name": "r²SCAN, with Bader's analysis of the density", "program": "our DFT code", "known_error": "In our tests on over 100 crystals, our DFT code's and VASP's mean charges of an element differed by 0.01 e in the median, and by about 0.3 e at most, in perchlorates, where our DFT code's match a calculation with all the electrons."}, "notes": ["A Bader charge is not an oxidation state: in a salt it's usually smaller, and in an alloy it also counts how the atoms share the space.", "Our own script averages the atoms' charges, and gives any maximum of the density on a bond between two like atoms of a non-metal or metalloid to those atoms.", "The values leave out spin–orbit coupling.", "The remaining notes are on the crystal's structure and ground state.", "In a wide-gap oxide of Ti, V, Nb, Ta, Mo or W, the gap in r²SCAN is typically 0 to 15% below the measured edge of absorption, by our tests."], "values": {"mean_charges_e": {"K": 0.85, "Ca": 1.56, "W": 3.1, "O": -1.32}, "mean_basin_volumes_Å3": {"K": 19.6, "Ca": 11.8, "W": 8.8, "O": 16.4}}, "structure": {"cell": {"a": 5.806, "b": 9.774, "c": 6.471, "beta": 107.36}, "sites": [["K", "4g", 0, 0.1712, 0], ["Ca", "4h", 0, 0.3365, 0.5], ["W", "2c", 0, 0, 0.5], ["O", "4i", 0.2172, 0, 0.3236], ["O", "8j", 0.197, 0.1436, 0.6742]], "relaxed_in": "r²SCAN", "starting_structure": "a calculated one from the Alexandria database"}, "ground_state": {"method": "r²SCAN", "program": "our DFT code", "energy_above_hull_meV_per_atom": 49, "magnetic_order": "none"}, "notes_on_the_results": {"notes": ["The basins leave out 3% of the cell, where the density is under 0.001 electrons per bohr³."]}, "run_times": {"this_property": ["Our DFT code, r²SCAN single point with Bader charges (11 atoms, 245 k-points): 29 s on 4 vCPUs (Intel Xeon)."]}}